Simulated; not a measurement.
{"formula": "MnB2O4", "space_group": "C2/c", "property": "phonon spectrum", "method": {"name": "harmonic phonons by finite displacements in r²SCAN+U", "program": "The DFT code for the forces and phonopy 4.13 for the interpolation, with our own scripts for the force constants and sums", "known_error": "In our tests of r²SCAN on magnetic insulators, mostly with a U, the highest optical frequency at Γ, without any longitudinal shift, was typically 1% from the measured one and at worst 35% (17 crystals), and the entropy, which lacks the spins' part, up to 22% too low (4)."}, "notes": ["The force constants are from frozen waves at 6 distinct wavevectors, on a superlattice that is at least 8 Å across.", "The LO–TO splitting is from Born charges and ε∞ found by perturbation theory with PBEsol+U, on the crystal as relaxed in PBEsol+U, with a U of 3.9 eV on Mn, so the longitudinal modes and the highest frequency are less sure than the rest.", "The optical frequencies at Γ are without the shift of the longitudinal modes.", "The sums over the modes are given whether or not the crystal survives to each temperature, and leave out anharmonicity, thermal expansion and the spins' part.", "An instability between the calculated wavevectors could be missed, as could a weak one to a uniform strain.", "The Debye temperature is that of a Debye spectrum with the same mean frequency, and can lie far from the usual one, which rests on the sound waves.", "The dispersion's lines are in the reciprocal axes of the conventional cell, and run from Γ up to the wave that doubles the primitive cell. A point with * is interpolated, which is least sure for the lowest branches, and can make a real mode imaginary. At ζ = 0 the longitudinal modes have their shift for that direction. On a superlattice under 10 Å across, a low mode with * can be off by half or more, as one was in our test of HfVGe. Here the interpolation may well make the lowest modes too soft.", "Wavevectors q are in the reciprocal axes of the conventional cell.", "The remaining notes are on the crystal's structure and ground state.", "In our tests on oxides of divalent Mn or Ni, the gap in r²SCAN with a U was mostly too narrow, by up to 1.8 eV.", "r²SCAN+U can choose the wrong magnetic order, or give one to a crystal that really has none."], "caution": "Some of these results are doubtful; see the notes after them.", "values": {"has_imaginary_modes": false, "highest_frequency_cm-1": 1223, "optical_frequencies_at_gamma_cm-1": [142, 166, 169, 187, 207, 235, 260, 327, 328, 370, 377, 393, 408, 436, 436, 485, 551, 586, 600, 630, 640, 650, 694, 710, 728, 786, 788, 848, 858, 934, 945, 968, 974, 989, 1001, 1066, 1088, 1112, 1134], "highest_longitudinal_frequency_at_gamma_cm-1": 1222, "frequencies_at_zone_boundary_cm-1": {"q = (1, 0, 0)": [38, 108, 133, 148, 188, 193, 198, 217, 252, 266, 291, 323, 369, 388, 405, 408, 447, 478, 505, 535, 582, 620, 621, 655, 665, 680, 708, 724, 775, 792, 844, 864, 903, 968, 970, 977, 1003, 1057, 1075, 1093, 1151, 1168], "q = (1, 0, 1/2)": [101, 101, 163, 163, 193, 193, 225, 225, 277, 277, 332, 332, 381, 381, 432, 432, 457, 457, 560, 560, 571, 571, 617, 617, 660, 660, 715, 715, 751, 751, 818, 818, 902, 902, 962, 962, 1085, 1085, 1134, 1134, 1172, 1172], "q = (1/2, 1/2, 0)": [102, 133, 137, 158, 174, 177, 198, 225, 245, 251, 274, 292, 332, 351, 421, 433, 479, 488, 539, 551, 581, 588, 620, 620, 627, 627, 753, 760, 806, 814, 852, 867, 939, 953, 968, 980, 997, 1038, 1075, 1093, 1125, 1207], "q = (1/2, 1/2, 1/2)": [106, 121, 137, 165, 166, 198, 214, 222, 254, 254, 307, 315, 399, 418, 424, 442, 470, 487, 501, 508, 612, 623, 634, 639, 643, 647, 686, 693, 753, 760, 812, 825, 883, 898, 950, 1003, 1074, 1078, 1135, 1145, 1156, 1187], "q = (0, 0, 1/2)": [121, 121, 145, 145, 204, 204, 222, 222, 276, 276, 306, 306, 360, 360, 414, 414, 466, 466, 553, 553, 571, 571, 617, 617, 657, 657, 717, 717, 764, 764, 827, 827, 903, 903, 951, 951, 1076, 1076, 1129, 1129, 1197, 1197]}, "dispersion_cm-1": {"(ζ, 0, 0)": {"ζ = 0": [0, 0, 0, 142, 166, 169, 207, 210, 260, 286, 327, 328, 377, 384, 393, 408, 436, 458, 485, 551, 586, 600, 630, 641, 650, 694, 710, 730, 786, 788, 848, 858, 934, 948, 968, 989, 998, 1066, 1088, 1112, 1134, 1148], "ζ = 1/2*": [9, 69, 135, 137, 166, 186, 200, 206, 238, 294, 300, 338, 375, 386, 393, 407, 442, 466, 494, 544, 584, 610, 625, 648, 657, 688, 709, 727, 778, 793, 846, 862, 918, 957, 969, 982, 1000, 1062, 1090, 1095, 1144, 1159], "ζ = 1": [38, 108, 133, 148, 188, 193, 198, 217, 252, 266, 291, 323, 369, 388, 405, 408, 447, 478, 505, 535, 582, 620, 621, 655, 665, 680, 708, 724, 775, 792, 844, 864, 903, 968, 970, 977, 1003, 1057, 1075, 1093, 1151, 1168]}, "(0, ζ, 0)": {"ζ = 0": [0, 0, 0, 142, 169, 187, 207, 235, 238, 260, 327, 335, 370, 380, 393, 408, 436, 436, 485, 551, 586, 600, 630, 640, 650, 698, 710, 728, 788, 848, 858, 881, 940, 945, 968, 974, 1001, 1051, 1066, 1112, 1134, 1179], "ζ = 1/2*": [82, 134, 137, 152, 167, 199, 213, 221, 231, 249, 268, 302, 334, 350, 422, 433, 479, 487, 542, 550, 580, 587, 617, 620, 623, 634, 755, 757, 802, 822, 841, 880, 935, 956, 959, 991, 996, 1036, 1084, 1095, 1123, 1200], "ζ = 1": [38, 108, 133, 148, 188, 193, 198, 217, 252, 266, 291, 323, 369, 388, 405, 408, 447, 478, 505, 535, 582, 620, 621, 655, 665, 680, 708, 724, 775, 792, 844, 864, 903, 968, 970, 977, 1003, 1057, 1075, 1093, 1151, 1168]}, "(0, 0, ζ)": {"ζ = 0": [0, 0, 0, 142, 166, 169, 207, 220, 260, 260, 327, 328, 370, 377, 393, 408, 436, 436, 485, 551, 586, 600, 630, 643, 650, 694, 710, 739, 786, 788, 848, 858, 934, 945, 968, 974, 989, 1066, 1088, 1112, 1134, 1222], "ζ = 1/4*": [80, 101, 131, 151, 153, 183, 206, 225, 282, 284, 299, 317, 365, 387, 398, 420, 420, 477, 483, 552, 557, 603, 624, 632, 672, 684, 705, 752, 766, 774, 828, 840, 906, 915, 963, 966, 1022, 1096, 1118, 1118, 1149, 1218], "ζ = 1/2": [121, 121, 145, 145, 204, 204, 222, 222, 276, 276, 306, 306, 360, 360, 414, 414, 466, 466, 553, 553, 571, 571, 617, 617, 657, 657, 717, 717, 764, 764, 827, 827, 903, 903, 951, 951, 1076, 1076, 1129, 1129, 1197, 1197]}}, "density_of_states": {"bin_width_cm-1": 100, "percent_of_modes": [2, 13, 11, 8, 10, 8, 12, 8, 7, 8, 6, 8, 0]}, "mean_frequency_cm-1": 592, "mean_frequency_by_element_cm-1": {"Mn": 181, "B": 838, "O": 573}, "debye_temperature_of_the_mean_frequency_K": 1137, "widest_gap_cm-1": 0, "zero_point_energy_meV_per_atom": 110.2, "vibrational_free_energy_meV_per_atom": {"50 K": 110, "100 K": 109, "200 K": 105, "298 K": 96, "600 K": 40, "1000 K": -83}, "vibrational_entropy_J_per_K_mol_atoms": {"50 K": 0.5, "100 K": 2.2, "200 K": 6.8, "298 K": 11.5, "600 K": 23.6, "1000 K": 34.9}, "isochoric_heat_capacity_J_per_K_mol_atoms": {"50 K": 1.3, "100 K": 4.2, "200 K": 9.5, "298 K": 13.8, "600 K": 20.5, "1000 K": 23.1}, "isochoric_specific_heat_at_298_K_J_per_g_K": 0.688, "mean_on_site_force_constant_N_per_m": {"Mn": 134, "B": 500, "O": 374}, "rms_displacement_along_one_axis_at_298_K_Å": null, "rms_displacement_along_one_axis_at_0_K_Å": null, "rms_displacement_by_axis_at_298_K_Å": null}, "structure": {"cell": {"a": 9.625, "b": 5.806, "c": 4.451, "beta": 108.15}, "sites": [["Mn", "4e", 0, 0.1756, 0.25], ["B", "8f", 0.1921, 0.392, 0.886], ["O", "8f", 0.145, 0.422, 0.5471], ["O", "8f", 0.1466, 0.1574, 0.971]], "relaxed_in": "r²SCAN+U (U = 1.7 eV on Mn)", "starting_structure": "a calculated one from the Open Quantum Materials Database"}, "ground_state": {"method": "r²SCAN+U", "program": "dft", "energy_above_hull_meV_per_atom": 27, "magnetic_order": "antiferromagnetic"}, "notes_on_the_results": {"notes": ["No mode is imaginary at the wavevectors that were calculated. Between them the interpolation dips to 11i cm⁻¹ in a few modes, which is probably its own error. Calculated directly at q = (1/3, 0, 0), where it gave 11i, the lowest mode is 20 cm⁻¹.", "The zone's boundary is listed only where a wave doubles the cell. The softest mode there has 50% of its kinetic energy on O, 35% on Mn and 15% on B.", "The spectrum has no gap wider than 6 cm⁻¹.", "The displacements are unsettled and may be far off, and the sums at 50 to 200 K are less sure than the rest, since they rest on the longest waves, which the interpolation makes too soft.", "The forces are those of its calculated antiferromagnetic order at 0 K.", "The remaining notes are on the crystal's structure and ground state.", "Another structure of this formula, one from the Materials Project in space group P2_1/c, lies 7 meV per atom below the crystal."]}, "run_times": {"this_property": ["r²SCAN+U single point, 110 runs (spin-polarised): from 6 s (28 atoms, 48 k-points) to 87 s (84 atoms, 20 k-points) on 16 vCPUs, summing to 55 min.", "PBEsol+U single point (28 atoms, 40 k-points, spin-polarised): 19 s on 4 vCPUs (Intel Xeon).", "PBEsol+U single point (28 atoms, 168 k-points, spin-polarised): 17 s on 16 vCPUs (Intel Xeon).", "PBEsol+U relaxation (28 atoms, 40 k-points, spin-polarised, 5 steps): 9 s on 16 vCPUs (Intel Xeon).", "PBEsol+U single point with band energies, 2 runs (28 atoms, 168 k-points, spin-polarised): 16 s (bands at 20 k-points) and 21 s (bands at 90 k-points) on 16 vCPUs (Intel Xeon).", "PBEsol+U DFPT permittivity and Born charges with their ground state (28 atoms, 40 k-points, further k-points of its own for the field's response, spin-polarised): 29 s on 16 vCPUs (Intel Xeon).", "phonopy, phonon spectrum and thermal properties from given force constants (14 atoms): 7 s on 4 vCPUs (AMD EPYC).", "phonopy, phonon density of states from given force constants (14 atoms): 3 s on 4 vCPUs (AMD EPYC).", "phonopy, phonon dispersion from given force constants (14 atoms): 2 s on 4 vCPUs (AMD EPYC).", "Together these used 15 vCPU-hours."]}}